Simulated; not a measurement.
{"material": "amorphous Sr₀.₉Tb₀.₁O₁.₀₅ on GaN", "family": "amorphous insulators on GaN and silicon carbide", "design": {"channel": "GaN", "host": "Sr", "guest": "Tb", "share": 0.1, "nitrogen": 0}, "what": "one periodic stack of amorphous Sr₀.₉Tb₀.₁O₁.₀₅ and GaN(0001), with two interfaces", "formula": "Ga120Sr50Tb6H18N120O68", "method": "Quenched from the melt with the learned potential PET-MAD, and partly relaxed in r²SCAN (our DFT code) with the channel's inner planes held. The barriers use this stack's line-up, HSE06 edges for the channel, and dielectric-dependent PBE0 edges for the vibrating glass. The channel is two mirrored halves, whose backs are capped with hydrogen and face each other across a gap.", "check_against_measurements": {"summary": "Barriers for holes were compared with 18 photoemission values from three groups, mostly of simple oxides on GaN. A change of insulator within one group's values was 0.63 eV off, against 1.03 eV for predicting no change, but among the metal oxides alone it was hardly better than predicting no change. Barriers for electrons failed the same check (1.6 eV off, no better than no change), and oxynitrides, the interface's own dipole and the other properties are unchecked.", "properties": {"barrier for holes": {"bar": "missed, with an error in a change of 0.63 eV, where 0.5 was allowed and predicting no change gives 1.03", "least_change_taken_as_resolved": "0.65 eV"}}, "failed": {"barrier for electrons": "an error in a change of 1.63 eV, against a bar of 0.50 and 1.60 for predicting no change"}}, "known_limit": "Against 12 measured cases on GaN and SiC, ten of this method's conduction edges were within about 0.8 eV, as often high as low. MgO's was about 3 eV too low, and that of an oxide of Al and Ti 1.5 eV too high. So a change in the barrier for electrons between insulators was no better than predicting none. Where our DFT code holds a lanthanide's 4f shell in the core, it uses pslibrary's PAW files with an added f projector. That projector was set by agreement with VASP, so a repeat in VASP isn't wholly independent.", "caveats": ["The learned potential treated Tb as Y. DFT has Tb with its 4f shell in the core, so the edges leave out any 4f levels.", "By our own rule, a cell is partly crystallised if its cations' strongest Bragg peak is over half a perfect crystal's. Glassy ones have 0.15 to 0.4 of it, and some lie between.", "The hybrid's gaps of these glasses can miss those of real films by about 2 eV either way. Silica's is 9.9 eV against a measured 8.9 (Afanas'ev and Stesmans, 2000), and MgO's barriers on GaN are 2.3 eV for holes and 0.1 for electrons, against a measured 1.2 and 2.8 (Supardan and colleagues, 2019)."], "quench_ps": 13.8, "partly_crystallised": false, "strongest_bragg_peak_of_the_cations": 0.328, "barriers_ev": {"electrons": 2.123, "holes": -1.119}, "r2scan_gap_at_one_k_point_ev": 0.101, "largest_force_left_ev_angstrom": 0.091, "structure_from_learned_potential": {"lattice_angstrom": [[9.567, 5.524, 0.0], [-9.567, 5.524, 0.0], [0.0, 0.0, 55.567]], "sites_fractional": [["Ga", 0.0046, 0.501, 0.5068], ["Ga", 0.1618, 0.8355, 0.4991], ["Ga", 0.0056, 0.0267, 0.5047], ["Ga", 0.15, 0.3127, 0.5049], ["Ga", 0.3338, 0.6678, 0.4992], ["Ga", 0.3419, 0.1691, 0.5059], ["Ga", 0.4895, 0.5018, 0.507], ["Ga", 0.6754, 0.8353, 0.5069], ["Ga", 0.4841, 0.9821, 0.5072], ["Ga", 0.6664, 0.3307, 0.4984], ["Ga", 0.8195, 0.6529, 0.5076], ["Ga", 0.8163, 0.1668, 0.5069], ["N", 0.1656, 0.6696, 0.4926], ["N", 0.3307, 0.9984, 0.4929], ["N", 0.1793, 0.1678, 0.4914], ["N", 0.317, 0.4909, 0.4936], ["N", 0.5056, 0.8298, 0.493], ["N", 0.5023, 0.3411, 0.4937], ["N", 0.662, 0.6634, 0.4942], ["N", 0.8323, 0.0079, 0.4937], ["N", 0.647, 0.1538, 0.4924], ["N", 0.8383, 0.4985, 0.4932], ["N", 0.9914, 0.8367, 0.4977], ["N", 0.992, 0.3298, 0.4944], ["Ga", 0.1654, 0.6653, 0.4568], ["Ga", 0.3359, 0.0023, 0.4577], ["Ga", 0.1686, 0.167, 0.4572], ["Ga", 0.3315, 0.4969, 0.4579], ["Ga", 0.5032, 0.835, 0.4578], ["Ga", 0.4985, 0.3345, 0.4579], ["Ga", 0.6654, 0.6663, 0.4591], ["Ga", 0.8324, 0.0011, 0.4585], ["Ga", 0.665, 0.1634, 0.4575], ["Ga", 0.8357, 0.5015, 0.4578], ["Ga", 0.9965, 0.8339, 0.4583], ["Ga", 0.9986, 0.3325, 0.4589], ["N", 0.0, 0.5, 0.4467], ["N", 0.1667, 0.8333, 0.4467], ["N", 0.0, 0.0, 0.4467], ["N", 0.1667, 0.3333, 0.4467], ["N", 0.3333, 0.6667, 0.4467], ["N", 0.3333, 0.1667, 0.4467], ["N", 0.5, 0.5, 0.4467], ["N", 0.6667, 0.8333, 0.4467], ["N", 0.5, 0.0, 0.4467], ["N", 0.6667, 0.3333, 0.4467], ["N", 0.8333, 0.6667, 0.4467], ["N", 0.8333, 0.1667, 0.4467], ["Ga", 0.0, 0.5, 0.4115], ["Ga", 0.1667, 0.8333, 0.4115], ["Ga", 0.0, 0.0, 0.4115], ["Ga", 0.1667, 0.3333, 0.4115], ["Ga", 0.3333, 0.6667, 0.4115], ["Ga", 0.3333, 0.1667, 0.4115], ["Ga", 0.5, 0.5, 0.4115], ["Ga", 0.6667, 0.8333, 0.4115], ["Ga", 0.5, 0.0, 0.4115], ["Ga", 0.6667, 0.3333, 0.4115], ["Ga", 0.8333, 0.6667, 0.4115], ["Ga", 0.8333, 0.1667, 0.4115], ["N", 0.1667, 0.6667, 0.3999], ["N", 0.3333, 1.0, 0.3999], ["N", 0.1667, 0.1667, 0.3999], ["N", 0.3333, 0.5, 0.3999], ["N", 0.5, 0.8333, 0.3999], ["N", 0.5, 0.3333, 0.3999], ["N", 0.6667, 0.6667, 0.3999], ["N", 0.8333, 1.0, 0.3999], ["N", 0.6667, 0.1667, 0.3999], ["N", 0.8333, 0.5, 0.3999], ["N", 0.0, 0.8333, 0.3999], ["N", 1.0, 0.3333, 0.3999], ["Ga", 0.1667, 0.6667, 0.3647], ["Ga", 0.3333, 1.0, 0.3647], ["Ga", 0.1667, 0.1667, 0.3647], ["Ga", 0.3333, 0.5, 0.3647], ["Ga", 0.5, 0.8333, 0.3647], ["Ga", 0.5, 0.3333, 0.3647], ["Ga", 0.6667, 0.6667, 0.3647], ["Ga", 0.8333, 1.0, 0.3647], ["Ga", 0.6667, 0.1667, 0.3647], ["Ga", 0.8333, 0.5, 0.3647], ["Ga", 0.0, 0.8333, 0.3647], ["Ga", 1.0, 0.3333, 0.3647], ["N", 0.0, 0.5, 0.3532], ["N", 0.1667, 0.8333, 0.3532], ["N", 0.0, 0.0, 0.3532], ["N", 0.1667, 0.3333, 0.3532], ["N", 0.3333, 0.6667, 0.3532], ["N", 0.3333, 0.1667, 0.3532], ["N", 0.5, 0.5, 0.3532], ["N", 0.6667, 0.8333, 0.3532], ["N", 0.5, 0.0, 0.3532], ["N", 0.6667, 0.3333, 0.3532], ["N", 0.8333, 0.6667, 0.3532], ["N", 0.8333, 0.1667, 0.3532], ["Ga", 0.0, 0.5, 0.318], ["Ga", 0.1667, 0.8333, 0.318], ["Ga", 0.0, 0.0, 0.318], ["Ga", 0.1667, 0.3333, 0.318], ["Ga", 0.3333, 0.6667, 0.318], ["Ga", 0.3333, 0.1667, 0.318], ["Ga", 0.5, 0.5, 0.318], ["Ga", 0.6667, 0.8333, 0.318], ["Ga", 0.5, 0.0, 0.318], ["Ga", 0.6667, 0.3333, 0.318], ["Ga", 0.8333, 0.6667, 0.318], ["Ga", 0.8333, 0.1667, 0.318], ["N", 0.1667, 0.6667, 0.3065], ["N", 0.3333, 1.0, 0.3065], ["N", 0.1667, 0.1667, 0.3065], ["N", 0.3333, 0.5, 0.3065], ["N", 0.5, 0.8333, 0.3065], ["N", 0.5, 0.3333, 0.3065], ["N", 0.6667, 0.6667, 0.3065], ["N", 0.8333, 1.0, 0.3065], ["N", 0.6667, 0.1667, 0.3065], ["N", 0.8333, 0.5, 0.3065], ["N", 0.0, 0.8333, 0.3065], ["N", 1.0, 0.3333, 0.3065], ["H", 0.3333, 1.0, 0.2881], ["H", 0.1667, 0.1667, 0.2881], ["H", 0.3333, 0.5, 0.2881], ["H", 0.5, 0.8333, 0.2881], ["H", 0.6667, 0.6667, 0.2881], ["H", 0.6667, 0.1667, 0.2881], ["H", 0.8333, 0.5, 0.2881], ["H", 0.0, 0.8333, 0.2881], ["H", 1.0, 0.3333, 0.2881], ["Ga", 0.9991, 0.5044, 0.9983], ["Ga", 0.1699, 0.8317, 0.9979], ["Ga", 0.992, 0.9875, 0.998], ["Ga", 0.1662, 0.3341, 0.0065], ["Ga", 0.3279, 0.6642, 0.9971], ["Ga", 0.3292, 0.1714, 0.9971], ["Ga", 0.5067, 0.5057, 0.9986], ["Ga", 0.6685, 0.8372, 0.0067], ["Ga", 0.4993, 0.0039, 0.0054], ["Ga", 0.6598, 0.3295, 0.0001], ["Ga", 0.8353, 0.6657, 0.0083], ["Ga", 0.8347, 0.1664, 0.9982], ["N", 0.1672, 0.6659, 0.0114], ["N", 0.3324, 0.0056, 0.0107], ["N", 0.1581, 0.1606, 0.0108], ["N", 0.3372, 0.5025, 0.0108], ["N", 0.4972, 0.8324, 0.0108], ["N", 0.4944, 0.3349, 0.0114], ["N", 0.6686, 0.6704, 0.0131], ["N", 0.8353, 0.0017, 0.0122], ["N", 0.6695, 0.1663, 0.0121], ["N", 0.829, 0.495, 0.0122], ["N", 0.0049, 0.8318, 0.0122], ["N", 0.999, 0.3371, 0.0113], ["Ga", 0.1663, 0.6665, 0.0461], ["Ga", 0.3312, 0.001, 0.0467], ["Ga", 0.1662, 0.1643, 0.0468], ["Ga", 0.3357, 0.5023, 0.0469], ["Ga", 0.4974, 0.8319, 0.0477], ["Ga", 0.4986, 0.3329, 0.0462], ["Ga", 0.665, 0.6652, 0.0487], ["Ga", 0.8364, 0.0029, 0.0473], ["Ga", 0.6686, 0.168, 0.0473], ["Ga", 0.8332, 0.4967, 0.0476], ["Ga", 0.0036, 0.8358, 0.0475], ["Ga", 0.9983, 0.3343, 0.047], ["N", 0.0, 0.5, 0.0583], ["N", 0.1667, 0.8333, 0.0583], ["N", 0.0, 0.0, 0.0583], ["N", 0.1667, 0.3333, 0.0583], ["N", 0.3333, 0.6667, 0.0583], ["N", 0.3333, 0.1667, 0.0583], ["N", 0.5, 0.5, 0.0583], ["N", 0.6667, 0.8333, 0.0583], ["N", 0.5, 0.0, 0.0583], ["N", 0.6667, 0.3333, 0.0583], ["N", 0.8333, 0.6667, 0.0583], ["N", 0.8333, 0.1667, 0.0583], ["Ga", 0.0, 0.5, 0.0935], ["Ga", 0.1667, 0.8333, 0.0935], ["Ga", 0.0, 0.0, 0.0935], ["Ga", 0.1667, 0.3333, 0.0935], ["Ga", 0.3333, 0.6667, 0.0935], ["Ga", 0.3333, 0.1667, 0.0935], ["Ga", 0.5, 0.5, 0.0935], ["Ga", 0.6667, 0.8333, 0.0935], ["Ga", 0.5, 0.0, 0.0935], ["Ga", 0.6667, 0.3333, 0.0935], ["Ga", 0.8333, 0.6667, 0.0935], ["Ga", 0.8333, 0.1667, 0.0935], ["N", 0.1667, 0.6667, 0.105], ["N", 0.3333, 1.0, 0.105], ["N", 0.1667, 0.1667, 0.105], ["N", 0.3333, 0.5, 0.105], ["N", 0.5, 0.8333, 0.105], ["N", 0.5, 0.3333, 0.105], ["N", 0.6667, 0.6667, 0.105], ["N", 0.8333, 1.0, 0.105], ["N", 0.6667, 0.1667, 0.105], ["N", 0.8333, 0.5, 0.105], ["N", 0.0, 0.8333, 0.105], ["N", 1.0, 0.3333, 0.105], ["Ga", 0.1667, 0.6667, 0.1402], ["Ga", 0.3333, 1.0, 0.1402], ["Ga", 0.1667, 0.1667, 0.1402], ["Ga", 0.3333, 0.5, 0.1402], ["Ga", 0.5, 0.8333, 0.1402], ["Ga", 0.5, 0.3333, 0.1402], ["Ga", 0.6667, 0.6667, 0.1402], ["Ga", 0.8333, 1.0, 0.1402], ["Ga", 0.6667, 0.1667, 0.1402], ["Ga", 0.8333, 0.5, 0.1402], ["Ga", 0.0, 0.8333, 0.1402], ["Ga", 1.0, 0.3333, 0.1402], ["N", 0.0, 0.5, 0.1517], ["N", 0.1667, 0.8333, 0.1517], ["N", 0.0, 0.0, 0.1517], ["N", 0.1667, 0.3333, 0.1517], ["N", 0.3333, 0.6667, 0.1517], ["N", 0.3333, 0.1667, 0.1517], ["N", 0.5, 0.5, 0.1517], ["N", 0.6667, 0.8333, 0.1517], ["N", 0.5, 0.0, 0.1517], ["N", 0.6667, 0.3333, 0.1517], ["N", 0.8333, 0.6667, 0.1517], ["N", 0.8333, 0.1667, 0.1517], ["Ga", 0.0, 0.5, 0.187], ["Ga", 0.1667, 0.8333, 0.187], ["Ga", 0.0, 0.0, 0.187], ["Ga", 0.1667, 0.3333, 0.187], ["Ga", 0.3333, 0.6667, 0.187], ["Ga", 0.3333, 0.1667, 0.187], ["Ga", 0.5, 0.5, 0.187], ["Ga", 0.6667, 0.8333, 0.187], ["Ga", 0.5, 0.0, 0.187], ["Ga", 0.6667, 0.3333, 0.187], ["Ga", 0.8333, 0.6667, 0.187], ["Ga", 0.8333, 0.1667, 0.187], ["N", 0.1667, 0.6667, 0.1985], ["N", 0.3333, 1.0, 0.1985], ["N", 0.1667, 0.1667, 0.1985], ["N", 0.3333, 0.5, 0.1985], ["N", 0.5, 0.8333, 0.1985], ["N", 0.5, 0.3333, 0.1985], ["N", 0.6667, 0.6667, 0.1985], ["N", 0.8333, 1.0, 0.1985], ["N", 0.6667, 0.1667, 0.1985], ["N", 0.8333, 0.5, 0.1985], ["N", 0.0, 0.8333, 0.1985], ["N", 1.0, 0.3333, 0.1985], ["H", 0.3333, 1.0, 0.2168], ["H", 0.1667, 0.1667, 0.2168], ["H", 0.3333, 0.5, 0.2168], ["H", 0.5, 0.8333, 0.2168], ["H", 0.6667, 0.6667, 0.2168], ["H", 0.6667, 0.1667, 0.2168], ["H", 0.8333, 0.5, 0.2168], ["H", 0.0, 0.8333, 0.2168], ["H", 1.0, 0.3333, 0.2168], ["O", 0.786, 0.5856, 0.5383], ["Sr", 0.5227, 0.9358, 0.7414], ["O", 0.1639, 0.07, 0.5882], ["Sr", 0.7285, 0.5817, 0.6192], ["O", 0.515, 0.8434, 0.8576], ["O", 0.0918, 0.0934, 0.9084], ["Sr", 0.6172, 0.3105, 0.5613], ["Sr", 0.85, 0.7068, 0.9468], ["O", 0.365, 0.3204, 0.7597], ["Sr", 0.9476, 0.9669, 0.5627], ["Sr", 0.5104, 0.5214, 0.7349], ["O", 0.9631, 0.94, 0.9668], ["Sr", 0.3211, 0.822, 0.8804], ["Sr", 0.3082, 0.9812, 0.5662], ["O", 0.2706, 0.6278, 0.9097], ["Sr", 0.3941, 0.1738, 0.7288], ["O", 0.2486, 0.5917, 0.6399], ["Sr", 0.4976, 0.683, 0.934], ["Sr", 0.0596, 0.036, 0.6655], ["Sr", 0.7348, 0.9312, 0.6184], ["O", 0.7188, 0.8559, 0.5388], ["Tb", 0.2157, 0.4148, 0.9021], ["O", 0.5726, 0.5225, 0.6549], ["Sr", 0.1505, 0.3097, 0.7507], ["O", 0.2975, 0.4465, 0.7159], ["Sr", 0.3528, 0.3591, 0.6807], ["O", 0.9831, 0.5217, 0.9662], ["O", 0.8882, 0.1999, 0.6391], ["O", 0.3786, 0.1729, 0.5377], ["Sr", 0.99, 0.7659, 0.8299], ["O", 0.7592, 0.1922, 0.5366], ["Sr", 0.6079, 0.5183, 0.8917], ["Tb", 0.6845, 0.4014, 0.6717], ["Sr", 0.3893, 0.0151, 0.6747], ["O", 0.8708, 0.9917, 0.8566], ["O", 0.7974, 0.7815, 0.8085], ["O", 0.2569, 0.9481, 0.6381], ["O", 0.8381, 0.4153, 0.582], ["O", 0.0378, 0.0569, 0.7608], ["O", 0.068, 0.7479, 0.7897], ["Tb", 0.5009, 0.3599, 0.9467], ["O", 0.6555, 0.3853, 0.9203], ["O", 0.585, 0.3919, 0.7087], ["O", 0.6361, 0.3066, 0.9686], ["O", 0.7575, 0.0939, 0.7483], ["Sr", 0.384, 0.3761, 0.7998], ["Sr", 0.6754, 0.7646, 0.6693], ["Sr", 0.0394, 0.2511, 0.8234], ["O", 0.8537, 0.1665, 0.9667], ["Sr", 0.202, 0.0126, 0.7822], ["O", 0.2546, 0.1083, 0.6923], ["Sr", 0.7367, 0.105, 0.6754], ["O", 0.689, 0.7522, 0.7504], ["Sr", 0.6284, 0.6462, 0.5647], ["O", 0.8558, 0.0841, 0.5846], ["O", 0.3964, 0.9901, 0.9118], ["O", 0.159, 0.4271, 0.7908], ["O", 0.9579, 0.5109, 0.8285], ["O", 0.2058, 0.1631, 0.8175], ["O", 0.4381, 0.0592, 0.7636], ["O", 0.8514, 0.9738, 0.6886], ["Sr", 0.0649, 0.2166, 0.6121], ["Sr", 0.3726, 0.8171, 0.6245], ["O", 0.7918, 0.6331, 0.8616], ["O", 0.8365, 0.484, 0.641], ["Sr", 0.6894, 0.0596, 0.8448], ["O", 0.8429, 0.3573, 0.6884], ["O", 0.1904, 0.8343, 0.9662], ["O", 0.06, 0.1724, 0.5314], ["O", 0.3055, 0.1928, 0.9651], ["Sr", 0.6263, 0.9816, 0.5633], ["Sr", 0.669, 0.2276, 0.7833], ["Sr", 0.6976, 0.4134, 0.8392], ["O", 0.5257, 0.1071, 0.5883], ["Sr", 0.2156, 0.9891, 0.9332], ["O", 0.578, 0.8964, 0.651], ["O", 0.1913, 0.4113, 0.584], ["O", 0.0558, 0.5345, 0.5385], ["Sr", 0.6852, 0.7683, 0.845], ["O", 0.3322, 0.6624, 0.9651], ["Tb", 0.0338, 0.5351, 0.7912], ["Sr", 0.3008, 0.3022, 0.5635], ["O", 0.0382, 0.7353, 0.9211], ["Tb", 0.95, 0.6149, 0.5659], ["Sr", 0.0586, 0.8473, 0.6138], ["Tb", 0.1586, 0.6602, 0.9418], ["O", 0.1121, 0.344, 0.8671], ["Sr", 0.7877, 0.6287, 0.7776], ["O", 0.8602, 0.4415, 0.766], ["Sr", 0.3772, 0.5057, 0.6213], ["Sr", 0.2363, 0.1334, 0.8594], ["Sr", 0.9508, 0.8357, 0.8889], ["O", 0.5132, 0.7553, 0.5914], ["O", 0.4039, 0.4411, 0.9201], ["O", 0.4399, 0.5057, 0.5379], ["Sr", 0.7566, 0.301, 0.727], ["O", 0.2378, 0.262, 0.6415], ["O", 0.5653, 0.5518, 0.9676], ["O", 0.8654, 0.7388, 0.5836], ["Sr", 0.7355, 0.2583, 0.6175], ["O", 0.4153, 0.8921, 0.5363], ["O", 0.7231, 0.7332, 0.9163], ["Sr", 0.3857, 0.1831, 0.6207], ["O", 0.6176, 0.4114, 0.801], ["O", 0.1607, 0.7478, 0.582], ["O", 0.5653, 0.2128, 0.6517], ["Sr", 0.0225, 0.4509, 0.6568], ["O", 0.7793, 0.2532, 0.8725], ["O", 0.1507, 0.8835, 0.8626], ["O", 0.861, 0.8354, 0.6381], ["O", 0.024, 0.3357, 0.9213], ["O", 0.5455, 0.074, 0.7086], ["O", 0.5185, 0.4162, 0.591], ["Sr", 0.5644, 0.192, 0.8929], ["Sr", 0.9173, 0.1394, 0.889], ["Sr", 0.8174, 0.971, 0.7837], ["O", 0.4861, 0.3008, 0.8652], ["Sr", 0.8194, 0.3267, 0.942], ["O", 0.7929, 0.1414, 0.8077], ["Sr", 0.9806, 0.4723, 0.8699], ["Sr", 0.2893, 0.6387, 0.5653], ["Sr", 0.963, 0.3078, 0.5615], ["Sr", 0.8626, 0.9606, 0.73], ["Sr", 0.0515, 0.1657, 0.9474]]}, "structure_after_r2scan": {"lattice_angstrom": [[9.567, 5.524, 0.0], [-9.567, 5.524, 0.0], [0.0, 0.0, 55.567]], "sites_fractional": [["Ga", 0.007, 0.4995, 0.5065], ["Ga", 0.1639, 0.834, 0.5001], ["Ga", 0.0085, 0.0286, 0.5051], ["Ga", 0.1548, 0.3172, 0.5056], ["Ga", 0.339, 0.6871, 0.5056], ["Ga", 0.3432, 0.1672, 0.5057], ["Ga", 0.4885, 0.501, 0.5071], ["Ga", 0.6778, 0.8337, 0.5066], ["Ga", 0.4864, 0.9802, 0.5055], ["Ga", 0.668, 0.3335, 0.4993], ["Ga", 0.8191, 0.6503, 0.5076], ["Ga", 0.8161, 0.1628, 0.5068], ["N", 0.1661, 0.669, 0.4927], ["N", 0.3319, 0.9972, 0.4924], ["N", 0.1821, 0.1708, 0.4915], ["N", 0.3189, 0.5016, 0.4951], ["N", 0.5127, 0.8326, 0.4922], ["N", 0.5022, 0.3399, 0.4936], ["N", 0.6625, 0.6609, 0.494], ["N", 0.8349, 0.0066, 0.4935], ["N", 0.6491, 0.1569, 0.4924], ["N", 0.8404, 0.4983, 0.4928], ["N", 0.9937, 0.8374, 0.4979], ["N", 0.9921, 0.3267, 0.4944], ["Ga", 0.1671, 0.6652, 0.4577], ["Ga", 0.3352, 0.0017, 0.4576], ["Ga", 0.1691, 0.1678, 0.4576], ["Ga", 0.3308, 0.5002, 0.4595], ["Ga", 0.5022, 0.833, 0.458], ["Ga", 0.4988, 0.3349, 0.4583], ["Ga", 0.6651, 0.6658, 0.4592], ["Ga", 0.8323, 0.0007, 0.4587], ["Ga", 0.6648, 0.1638, 0.4577], ["Ga", 0.836, 0.5013, 0.4579], ["Ga", 0.997, 0.834, 0.4588], ["Ga", 0.9987, 0.332, 0.4591], ["N", 0.0, 0.5, 0.4467], ["N", 0.1667, 0.8333, 0.4467], ["N", 0.0, 0.0, 0.4467], ["N", 0.1667, 0.3333, 0.4467], ["N", 0.3333, 0.6667, 0.4467], ["N", 0.3333, 0.1667, 0.4467], ["N", 0.5, 0.5, 0.4467], ["N", 0.6667, 0.8333, 0.4467], ["N", 0.5, 0.0, 0.4467], ["N", 0.6667, 0.3333, 0.4467], ["N", 0.8333, 0.6667, 0.4467], ["N", 0.8333, 0.1667, 0.4467], ["Ga", 0.0, 0.5, 0.4115], ["Ga", 0.1667, 0.8333, 0.4115], ["Ga", 0.0, 0.0, 0.4115], ["Ga", 0.1667, 0.3333, 0.4115], ["Ga", 0.3333, 0.6667, 0.4115], ["Ga", 0.3333, 0.1667, 0.4115], ["Ga", 0.5, 0.5, 0.4115], ["Ga", 0.6667, 0.8333, 0.4115], ["Ga", 0.5, 0.0, 0.4115], ["Ga", 0.6667, 0.3333, 0.4115], ["Ga", 0.8333, 0.6667, 0.4115], ["Ga", 0.8333, 0.1667, 0.4115], ["N", 0.1667, 0.6667, 0.3999], ["N", 0.3333, 1.0, 0.3999], ["N", 0.1667, 0.1667, 0.3999], ["N", 0.3333, 0.5, 0.3999], ["N", 0.5, 0.8333, 0.3999], ["N", 0.5, 0.3333, 0.3999], ["N", 0.6667, 0.6667, 0.3999], ["N", 0.8333, 1.0, 0.3999], ["N", 0.6667, 0.1667, 0.3999], ["N", 0.8333, 0.5, 0.3999], ["N", 0.0, 0.8333, 0.3999], ["N", 1.0, 0.3333, 0.3999], ["Ga", 0.1667, 0.6667, 0.3647], ["Ga", 0.3333, 1.0, 0.3647], ["Ga", 0.1667, 0.1667, 0.3647], ["Ga", 0.3333, 0.5, 0.3647], ["Ga", 0.5, 0.8333, 0.3647], ["Ga", 0.5, 0.3333, 0.3647], ["Ga", 0.6667, 0.6667, 0.3647], ["Ga", 0.8333, 1.0, 0.3647], ["Ga", 0.6667, 0.1667, 0.3647], ["Ga", 0.8333, 0.5, 0.3647], ["Ga", 0.0, 0.8333, 0.3647], ["Ga", 1.0, 0.3333, 0.3647], ["N", 0.0, 0.5, 0.3532], ["N", 0.1667, 0.8333, 0.3532], ["N", 0.0, 0.0, 0.3532], ["N", 0.1667, 0.3333, 0.3532], ["N", 0.3333, 0.6667, 0.3532], ["N", 0.3333, 0.1667, 0.3532], ["N", 0.5, 0.5, 0.3532], ["N", 0.6667, 0.8333, 0.3532], ["N", 0.5, 0.0, 0.3532], ["N", 0.6667, 0.3333, 0.3532], ["N", 0.8333, 0.6667, 0.3532], ["N", 0.8333, 0.1667, 0.3532], ["Ga", 0.0, 0.5, 0.318], ["Ga", 0.1667, 0.8333, 0.318], ["Ga", 0.0, 0.0, 0.318], ["Ga", 0.1667, 0.3333, 0.318], ["Ga", 0.3333, 0.6667, 0.318], ["Ga", 0.3333, 0.1667, 0.318], ["Ga", 0.5, 0.5, 0.318], ["Ga", 0.6667, 0.8333, 0.318], ["Ga", 0.5, 0.0, 0.318], ["Ga", 0.6667, 0.3333, 0.318], ["Ga", 0.8333, 0.6667, 0.318], ["Ga", 0.8333, 0.1667, 0.318], ["N", 0.1667, 0.6667, 0.3065], ["N", 0.3333, 1.0, 0.3065], ["N", 0.1667, 0.1667, 0.3065], ["N", 0.3333, 0.5, 0.3065], ["N", 0.5, 0.8333, 0.3065], ["N", 0.5, 0.3333, 0.3065], ["N", 0.6667, 0.6667, 0.3065], ["N", 0.8333, 1.0, 0.3065], ["N", 0.6667, 0.1667, 0.3065], ["N", 0.8333, 0.5, 0.3065], ["N", 0.0, 0.8333, 0.3065], ["N", 1.0, 0.3333, 0.3065], ["H", 0.3333, 1.0, 0.2881], ["H", 0.1667, 0.1667, 0.2881], ["H", 0.3333, 0.5, 0.2881], ["H", 0.5, 0.8333, 0.2881], ["H", 0.6667, 0.6667, 0.2881], ["H", 0.6667, 0.1667, 0.2881], ["H", 0.8333, 0.5, 0.2881], ["H", 0.0, 0.8333, 0.2881], ["H", 1.0, 0.3333, 0.2881], ["Ga", 0.9992, 0.5054, 0.9978], ["Ga", 0.1727, 0.8296, 0.9967], ["Ga", 0.9951, 0.9861, 0.9976], ["Ga", 0.1685, 0.335, 0.0061], ["Ga", 0.3295, 0.663, 0.9963], ["Ga", 0.3321, 0.1722, 0.997], ["Ga", 0.5104, 0.5055, 0.9984], ["Ga", 0.6698, 0.8374, 0.0056], ["Ga", 0.501, 0.0058, 0.0037], ["Ga", 0.6614, 0.3273, 0.9995], ["Ga", 0.8337, 0.6645, 0.0063], ["Ga", 0.837, 0.1654, 0.998], ["N", 0.1693, 0.6645, 0.0112], ["N", 0.3335, 0.0052, 0.0105], ["N", 0.1602, 0.1612, 0.0109], ["N", 0.3402, 0.5021, 0.0108], ["N", 0.4983, 0.8335, 0.0103], ["N", 0.4975, 0.3344, 0.0115], ["N", 0.6694, 0.6715, 0.0133], ["N", 0.8378, 0.0003, 0.012], ["N", 0.6719, 0.1648, 0.0121], ["N", 0.8284, 0.4947, 0.012], ["N", 0.0058, 0.8285, 0.0118], ["N", 0.0009, 0.3377, 0.0111], ["Ga", 0.1666, 0.6664, 0.0456], ["Ga", 0.3315, 0.0008, 0.0461], ["Ga", 0.1663, 0.1642, 0.0464], ["Ga", 0.3363, 0.5024, 0.0465], ["Ga", 0.4975, 0.8324, 0.047], ["Ga", 0.499, 0.3328, 0.046], ["Ga", 0.6657, 0.6657, 0.0483], ["Ga", 0.8362, 0.0024, 0.0469], ["Ga", 0.6684, 0.1674, 0.0469], ["Ga", 0.8328, 0.4973, 0.0471], ["Ga", 0.0031, 0.8346, 0.0468], ["Ga", 0.9984, 0.3345, 0.0466], ["N", 0.0, 0.5, 0.0583], ["N", 0.1667, 0.8333, 0.0583], ["N", 0.0, 0.0, 0.0583], ["N", 0.1667, 0.3333, 0.0583], ["N", 0.3333, 0.6667, 0.0583], ["N", 0.3333, 0.1667, 0.0583], ["N", 0.5, 0.5, 0.0583], ["N", 0.6667, 0.8333, 0.0583], ["N", 0.5, 0.0, 0.0583], ["N", 0.6667, 0.3333, 0.0583], ["N", 0.8333, 0.6667, 0.0583], ["N", 0.8333, 0.1667, 0.0583], ["Ga", 0.0, 0.5, 0.0935], ["Ga", 0.1667, 0.8333, 0.0935], ["Ga", 0.0, 0.0, 0.0935], ["Ga", 0.1667, 0.3333, 0.0935], ["Ga", 0.3333, 0.6667, 0.0935], ["Ga", 0.3333, 0.1667, 0.0935], ["Ga", 0.5, 0.5, 0.0935], ["Ga", 0.6667, 0.8333, 0.0935], ["Ga", 0.5, 0.0, 0.0935], ["Ga", 0.6667, 0.3333, 0.0935], ["Ga", 0.8333, 0.6667, 0.0935], ["Ga", 0.8333, 0.1667, 0.0935], ["N", 0.1667, 0.6667, 0.105], ["N", 0.3333, 1.0, 0.105], ["N", 0.1667, 0.1667, 0.105], ["N", 0.3333, 0.5, 0.105], ["N", 0.5, 0.8333, 0.105], ["N", 0.5, 0.3333, 0.105], ["N", 0.6667, 0.6667, 0.105], ["N", 0.8333, 1.0, 0.105], ["N", 0.6667, 0.1667, 0.105], ["N", 0.8333, 0.5, 0.105], ["N", 0.0, 0.8333, 0.105], ["N", 1.0, 0.3333, 0.105], ["Ga", 0.1667, 0.6667, 0.1402], ["Ga", 0.3333, 1.0, 0.1402], ["Ga", 0.1667, 0.1667, 0.1402], ["Ga", 0.3333, 0.5, 0.1402], ["Ga", 0.5, 0.8333, 0.1402], ["Ga", 0.5, 0.3333, 0.1402], ["Ga", 0.6667, 0.6667, 0.1402], ["Ga", 0.8333, 1.0, 0.1402], ["Ga", 0.6667, 0.1667, 0.1402], ["Ga", 0.8333, 0.5, 0.1402], ["Ga", 0.0, 0.8333, 0.1402], ["Ga", 1.0, 0.3333, 0.1402], ["N", 0.0, 0.5, 0.1517], ["N", 0.1667, 0.8333, 0.1517], ["N", 0.0, 0.0, 0.1517], ["N", 0.1667, 0.3333, 0.1517], ["N", 0.3333, 0.6667, 0.1517], ["N", 0.3333, 0.1667, 0.1517], ["N", 0.5, 0.5, 0.1517], ["N", 0.6667, 0.8333, 0.1517], ["N", 0.5, 0.0, 0.1517], ["N", 0.6667, 0.3333, 0.1517], ["N", 0.8333, 0.6667, 0.1517], ["N", 0.8333, 0.1667, 0.1517], ["Ga", 0.0, 0.5, 0.187], ["Ga", 0.1667, 0.8333, 0.187], ["Ga", 0.0, 0.0, 0.187], ["Ga", 0.1667, 0.3333, 0.187], ["Ga", 0.3333, 0.6667, 0.187], ["Ga", 0.3333, 0.1667, 0.187], ["Ga", 0.5, 0.5, 0.187], ["Ga", 0.6667, 0.8333, 0.187], ["Ga", 0.5, 0.0, 0.187], ["Ga", 0.6667, 0.3333, 0.187], ["Ga", 0.8333, 0.6667, 0.187], ["Ga", 0.8333, 0.1667, 0.187], ["N", 0.1667, 0.6667, 0.1985], ["N", 0.3333, 1.0, 0.1985], ["N", 0.1667, 0.1667, 0.1985], ["N", 0.3333, 0.5, 0.1985], ["N", 0.5, 0.8333, 0.1985], ["N", 0.5, 0.3333, 0.1985], ["N", 0.6667, 0.6667, 0.1985], ["N", 0.8333, 1.0, 0.1985], ["N", 0.6667, 0.1667, 0.1985], ["N", 0.8333, 0.5, 0.1985], ["N", 0.0, 0.8333, 0.1985], ["N", 1.0, 0.3333, 0.1985], ["H", 0.3333, 1.0, 0.2168], ["H", 0.1667, 0.1667, 0.2168], ["H", 0.3333, 0.5, 0.2168], ["H", 0.5, 0.8333, 0.2168], ["H", 0.6667, 0.6667, 0.2168], ["H", 0.6667, 0.1667, 0.2168], ["H", 0.8333, 0.5, 0.2168], ["H", 0.0, 0.8333, 0.2168], ["H", 1.0, 0.3333, 0.2168], ["O", 0.7796, 0.5724, 0.5374], ["Sr", 0.5537, 0.9475, 0.7426], ["O", 0.1635, 0.0517, 0.5874], ["Sr", 0.7281, 0.5741, 0.6195], ["O", 0.543, 0.8593, 0.8582], ["O", 0.1375, 0.1511, 0.9105], ["Sr", 0.6101, 0.2957, 0.562], ["Sr", 0.8706, 0.6995, 0.9455], ["O", 0.3949, 0.3362, 0.7593], ["Sr", 0.9443, 0.9529, 0.5632], ["Sr", 0.5318, 0.5348, 0.7346], ["O", 0.9755, 0.9404, 0.9665], ["Sr", 0.3489, 0.8356, 0.8811], ["Sr", 0.3013, 0.9628, 0.5663], ["O", 0.2991, 0.6347, 0.909], ["Sr", 0.418, 0.1811, 0.7297], ["O", 0.2424, 0.5715, 0.6361], ["Sr", 0.5221, 0.6981, 0.9328], ["Sr", 0.0734, 0.0178, 0.6661], ["Sr", 0.7379, 0.927, 0.6205], ["O", 0.7146, 0.8436, 0.5384], ["Tb", 0.2375, 0.4102, 0.9038], ["O", 0.5718, 0.5106, 0.6539], ["Sr", 0.1733, 0.3166, 0.7518], ["O", 0.3119, 0.4483, 0.7159], ["Sr", 0.3599, 0.3486, 0.6821], ["O", 0.9752, 0.5247, 0.9664], ["O", 0.8818, 0.1859, 0.6382], ["O", 0.3777, 0.1543, 0.5371], ["Sr", 0.0204, 0.7825, 0.8299], ["O", 0.7479, 0.1677, 0.5365], ["Sr", 0.635, 0.5322, 0.8916], ["Tb", 0.6869, 0.3895, 0.6719], ["Sr", 0.3979, 0.0052, 0.6766], ["O", 0.8943, 0.9931, 0.8602], ["O", 0.8293, 0.799, 0.8091], ["O", 0.2533, 0.9329, 0.6398], ["O", 0.833, 0.4005, 0.5812], ["O", 0.0687, 0.0652, 0.7608], ["O", 0.0911, 0.7576, 0.7899], ["Tb", 0.5122, 0.3622, 0.9461], ["O", 0.6797, 0.4005, 0.9214], ["O", 0.5887, 0.3966, 0.707], ["O", 0.6301, 0.2825, 0.9687], ["O", 0.7927, 0.1018, 0.7468], ["Sr", 0.4141, 0.3875, 0.7997], ["Sr", 0.6833, 0.7514, 0.6708], ["Sr", 0.0718, 0.2684, 0.8233], ["O", 0.8582, 0.1599, 0.9666], ["Sr", 0.2295, 0.0208, 0.7825], ["O", 0.2662, 0.1019, 0.6934], ["Sr", 0.7451, 0.095, 0.6768], ["O", 0.7204, 0.7611, 0.7506], ["Sr", 0.6234, 0.6333, 0.5654], ["O", 0.8486, 0.0664, 0.5844], ["O", 0.4238, 0.0093, 0.9122], ["O", 0.1862, 0.4365, 0.7911], ["O", 0.9853, 0.5233, 0.8289], ["O", 0.2331, 0.1729, 0.8175], ["O", 0.4729, 0.0762, 0.7643], ["O", 0.8626, 0.9634, 0.6878], ["Sr", 0.0625, 0.1991, 0.613], ["Sr", 0.376, 0.8039, 0.6267], ["O", 0.8197, 0.6487, 0.8616], ["O", 0.8379, 0.4754, 0.6401], ["Sr", 0.7227, 0.0724, 0.8458], ["O", 0.849, 0.3498, 0.6874], ["O", 0.2071, 0.8274, 0.9657], ["O", 0.0597, 0.1683, 0.5315], ["O", 0.3102, 0.1976, 0.9653], ["Sr", 0.6208, 0.9625, 0.5644], ["Sr", 0.6955, 0.2424, 0.7849], ["Sr", 0.73, 0.4301, 0.8394], ["O", 0.5189, 0.0896, 0.5874], ["Sr", 0.2339, 0.9854, 0.9329], ["O", 0.5781, 0.879, 0.6529], ["O", 0.1788, 0.383, 0.5835], ["O", 0.0523, 0.5211, 0.5383], ["Sr", 0.708, 0.7778, 0.8446], ["O", 0.3397, 0.6482, 0.9646], ["Tb", 0.0602, 0.5455, 0.7915], ["Sr", 0.298, 0.2846, 0.5641], ["O", 0.0615, 0.7342, 0.9197], ["Tb", 0.9443, 0.6007, 0.5654], ["Sr", 0.057, 0.8268, 0.6144], ["Tb", 0.1632, 0.6326, 0.9394], ["O", 0.1354, 0.3527, 0.8685], ["Sr", 0.8165, 0.6421, 0.778], ["O", 0.8869, 0.4488, 0.7661], ["Sr", 0.3818, 0.4846, 0.6234], ["Sr", 0.267, 0.1508, 0.8592], ["Sr", 0.9697, 0.8442, 0.8877], ["O", 0.5106, 0.7459, 0.5912], ["O", 0.4389, 0.4613, 0.92], ["O", 0.4383, 0.487, 0.5383], ["Sr", 0.7879, 0.3026, 0.7278], ["O", 0.2383, 0.245, 0.6418], ["O", 0.5881, 0.5516, 0.9685], ["O", 0.8622, 0.7255, 0.5831], ["Sr", 0.734, 0.2498, 0.6177], ["O", 0.3815, 0.8393, 0.5311], ["O", 0.7505, 0.745, 0.9163], ["Sr", 0.3841, 0.1641, 0.6219], ["O", 0.6482, 0.4265, 0.8014], ["O", 0.1531, 0.7333, 0.582], ["O", 0.5661, 0.1986, 0.6516], ["Sr", 0.0222, 0.4392, 0.6555], ["O", 0.8113, 0.2681, 0.8741], ["O", 0.179, 0.9018, 0.864], ["O", 0.8635, 0.8244, 0.6375], ["O", 0.0628, 0.3829, 0.9268], ["O", 0.5653, 0.0792, 0.709], ["O", 0.5153, 0.4033, 0.5908], ["Sr", 0.5919, 0.2075, 0.8927], ["Sr", 0.941, 0.1518, 0.8899], ["Sr", 0.8488, 0.9852, 0.7833], ["O", 0.5165, 0.3184, 0.8654], ["Sr", 0.8252, 0.3225, 0.9423], ["O", 0.8257, 0.1549, 0.8085], ["Sr", 0.0163, 0.4907, 0.8702], ["Sr", 0.2774, 0.6155, 0.5699], ["Sr", 0.9551, 0.2898, 0.5617], ["Sr", 0.8952, 0.9639, 0.7295], ["Sr", 0.0729, 0.1774, 0.9495]]}, "definitions": "The barrier for holes is the channel's valence edge less the insulator's, and that for electrons is the insulator's conduction edge less the channel's. By our own rule, the glass's valence edge passes over one filled level for every 20 anions, which in oxides usually puts it 0.2 to 0.7 eV under the highest, and with nitrogen can put it further. Its conduction edge passes over up to as many empty levels that are spread over fewer than ten atoms.", "run_times": ["r²SCAN and HSE06 on the channel's crystal in our DFT code (4 atoms): 11 s on 16 vCPUs (Intel Xeon).", "melt, quench and vibrations of the glass with PET-MAD, 6 runs (92 atoms): 839 to 1,090 s each on 4 vCPUs (AMD EPYC, Intel Xeon).", "r²SCAN relaxation of the glass in our DFT code, 6 runs (92 atoms): 147 to 1,183 s each on 16 vCPUs (AMD EPYC, Intel Xeon).", "levels of the glass in our DFT code, once with HSE06 and twice with dielectric-dependent PBE0, 6 runs (92 atoms): 291 to 490 s each on 16 vCPUs (AMD EPYC, Intel Xeon).", "melt and quench of the insulator on the channel with PET-MAD, 10 runs (292 atoms): 576 to 1,419 s each on 16 vCPUs (AMD EPYC, Intel Xeon).", "r²SCAN relaxation of the stack in our DFT code, 10 runs (382 atoms): 804 to 1,933 s each on 16 vCPUs (AMD EPYC, Intel Xeon)."]}